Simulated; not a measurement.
{"formula": "HgGeSe", "space_group": "Pmn2_1", "property": "Raman spectrum", "method": {"name": "harmonic modes at Γ, from force constants by displacements in r²SCAN+rVV10, and Born charges and Raman tensors by perturbation theory in r²SCAN, with Placzek's formula for a powder's areas at 532 nm and 300 K, off resonance", "program": "The DFT code, with our own scripts for the modes, their symmetries and their areas", "known_error": "In our tests on 40 insulators, half of 110 measured Raman lines were met within 1.4%, and nine in ten within 7%; the line of largest area was the one that is measured strongest in 8 of 10 crystals (whose spectra we took from memory), and no efficiency was set against a measured one."}, "notes": ["Strongest means of largest area. Widths aren't calculated, and a narrow line may stand taller.", "Only a few kinds of bond are examined in naming a mode's motion, so it may also stretch others.", "Stability away from Γ wasn't calculated.", "The values leave out spin–orbit coupling."], "caution": "Some of these results are doubtful; see the notes after them.", "values": {"lines_allowed_by_symmetry": 15, "strongest_line_cm-1": 158, "strongest_line_percent_of_area": 33, "strongest_line_efficiency_1e-9_per_cm_per_sr": 24000, "total_efficiency_1e-9_per_cm_per_sr": 71000, "lines": [{"frequency_cm-1": 15, "symmetry": "A1", "area_percent_of_strongest": null, "kinetic_energy_and_motion": "Hg 44%, Se 31%, Ge 25%"}, {"frequency_cm-1": 28, "symmetry": "A2", "area_percent_of_strongest": null, "kinetic_energy_and_motion": "Hg 98%"}, {"frequency_cm-1": 33, "symmetry": "B1", "area_percent_of_strongest": null, "kinetic_energy_and_motion": "Hg 43%, Ge 29%, Se 28%"}, {"frequency_cm-1": 36, "symmetry": "A1", "area_percent_of_strongest": null, "kinetic_energy_and_motion": "Hg 90%"}, {"frequency_cm-1": 40, "symmetry": "B2", "area_percent_of_strongest": null, "kinetic_energy_and_motion": "Hg 100%"}, {"frequency_cm-1": 57, "symmetry": "A2", "area_percent_of_strongest": 24, "kinetic_energy_and_motion": "Ge 50%, Se 48%"}, {"frequency_cm-1": 62, "symmetry": "B2", "area_percent_of_strongest": "<1", "kinetic_energy_and_motion": "Hg 43%, Se 30%, Ge 27%"}, {"frequency_cm-1": 71, "symmetry": "A1", "area_percent_of_strongest": 49, "kinetic_energy_and_motion": "Se 49%, Ge 42%"}, {"frequency_cm-1": 115, "symmetry": "B2", "area_percent_of_strongest": 2, "kinetic_energy_and_motion": "Ge 70%, Se 30%"}, {"frequency_cm-1": 158, "symmetry": "A1", "area_percent_of_strongest": 100, "kinetic_energy_and_motion": "Ge 51%, Se 49%; stretches Ge–Se"}, {"frequency_cm-1": 162, "symmetry": "A2", "area_percent_of_strongest": 34, "kinetic_energy_and_motion": "Se 51%, Ge 49%; stretches Ge–Se"}, {"frequency_cm-1": 171, "symmetry": "B1", "area_percent_of_strongest": 10, "kinetic_energy_and_motion": "Se 50%, Ge 50%; stretches Ge–Se"}, {"frequency_cm-1": 185, "symmetry": "B2", "area_percent_of_strongest": 4, "kinetic_energy_and_motion": "Se 71%, Ge 29%; stretches Ge–Se"}, {"frequency_cm-1": 221, "symmetry": "A1", "area_percent_of_strongest": 60, "kinetic_energy_and_motion": "Ge 55%, Se 45%; stretches Ge–Se"}, {"frequency_cm-1": 223, "symmetry": "B2", "area_percent_of_strongest": 15, "kinetic_energy_and_motion": "Ge 52%, Se 47%; stretches Ge–Se"}], "optical_modes_by_where_symmetry_allows_them": {"Raman": "3A2", "Raman and infrared": "5A1 + 2B1 + 5B2"}, "mean_electronic_permittivity": 13.61}, "structure": {"cell": {"a": 3.644, "b": 7.457, "c": 5.806}, "sites": [["Hg", "2a", 0, 0.0284, 0], ["Ge", "2a", 0, 0.6318, 0.353], ["Se", "2a", 0, 0.6026, 0.7954]], "relaxed_in": "r²SCAN+rVV10", "starting_structure": "a calculated one from the Alexandria database"}, "ground_state": {"method": "r²SCAN+rVV10", "program": "dft", "energy_above_hull_meV_per_atom": 83, "magnetic_order": "none"}, "notes_on_the_results": {"notes": ["Its lines under 50 cm⁻¹ aren't counted among the strongest, in the shares or in the efficiencies. They lie close to the laser's own line, and their areas go nearly as the inverse square of an unsure frequency. As calculated, and in percent of the strongest line above 50 cm⁻¹, those areas are 67 at 15, 43 at 28, under 1 at 33, 20 at 36 and 65 at 40 cm⁻¹.", "In the vibration at 158 cm⁻¹, with the largest move of an atom taken as 0.1 Å, the first-order changes of length include −0.03 to +0.19 Å for Ge–Se (2.55 to 2.58 Å long, and changing most at 2.58).", "With a least direct gap of only 1.11 eV in r²SCAN+rVV10, the Raman strengths are rough, and in our test a gap of 1.2 eV gave ZnO the wrong strongest line. They grow fast as a gap narrows, so any error in the gap shows in them, and a laser of 2.33 eV that is near the real gap, or above it, gives other strengths, by resonance.", "The lowest frequency is too near zero to tell whether the crystal would distort, since for such a vibration a real one under 20 cm⁻¹ can't be told from an imaginary one.", "Polar modes are given at their transverse frequencies, with only the Raman area that is scattered within about 15 cm⁻¹ of those. Their longitudinal and oblique waves scatter at other frequencies, up to 236 cm⁻¹, and are left out of the lines, the total and the shares.", "The remaining notes are on the crystal's structure and ground state.", "The crystal's relaxation moved far from the starting structure.", "Another structure of this formula, one from Alexandria in space group P2_1/m, lies 12 meV per atom below the crystal.", "In r²SCAN+rVV10, a gap as narrow as this crystal's is often half the real one, or less."]}, "run_times": {"this_property": ["r²SCAN+rVV10 finite-difference Γ-point phonons with their ground state (6 atoms, 144 k-points): 53 s on 16 vCPUs (AMD EPYC).", "r²SCAN DFPT permittivity and Born charges with their ground state (6 atoms, 144 k-points, 576-point k-mesh for the density and further k-points of its own for the field's response): 54 s on 16 vCPUs (AMD EPYC).", "r²SCAN DFPT Raman tensors and χ⁽²⁾ with their ground state (6 atoms, 84 k-points, 1,200-point k-mesh for the density and further k-points of its own for the field's response): 14 min on 16 vCPUs (AMD EPYC).", "Together these used 4.1 vCPU-hours."]}}